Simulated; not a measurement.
{"property": "binding energies and charge levels of a defect pair", "host": "rhombohedral LaAlO₃", "formula": "LaAlO3", "space_group": "R-3c", "defect": "N on a site of O next to a vacancy of Al", "symbol": "N_O–v_Al", "method": "The defects' values and the gaps are calculated by DFT, and not measured. The main ones are the hybrid HSE06's, with PBE0's and r²SCAN's beside them where those were obtained. The program is the DFT code, a plane-wave PAW code, at 420 eV, with one mean-value k-point in each supercell. In every functional the cell is held at r²SCAN's lattice, and the host's sites and the distances between them are r²SCAN's. At each charge r²SCAN relaxed many starts in the small cell (sites, bonds made or broken, spins and random moves), and the best of those in the main cell. HSE06 then relaxed the best few at the charges that might be stable, with further starts where a carrier might settle on one atom. PBE0, whose gap is wider, relaxed HSE06's lowest states again. Charged cells have Kumagai and Oba's correction (Phys. Rev. B 89, 195205), by our own code, with the static permittivity. Band edges are the perfect crystal's in the same functional, a hybrid's from a coarse mesh plus r²SCAN's change to a fine one, and they aren't shifted to the measured gap. A hybrid's band edges have the atoms where its own relaxed perfect supercell has them. As a check of the size, r²SCAN's lowest structures were relaxed again in the large cell. There is no spin–orbit coupling, dispersion term or vibrational energy. Each run's spin is collinear and fixed. Open shells with no net spin were tried only on dangling bonds in a covalent crystal, or where some moments had turned over by themselves. Holes on separate anions were mostly tried only with parallel spins, so their net spin is undecided.", "known_error": "Against 60 measured levels of pairs, most of them in Si and none a deep one in an oxide, this method's HSE06 missed by 0.09 eV on average and by at most 0.42, so close levels or spins may be in the wrong order, and 14 of the 60 came out metastable or at or beyond a band's edge. Against 18 measured binding energies HSE06 missed by 0.21 eV on average and by at most 0.74, nearly always binding too strongly. Other functionals' values weren't checked against measurements. Levels in wide-gap oxides and nitrides are probably less sure, since they move with the share of exact exchange. The large cell moved about 95% of r²SCAN's levels and bindings by 0.09 eV or less, though it tends to move a layered host's further. Searching 61 defects again, with three times the random moves, found a lower state in HSE06 for 5 of them, by 0.2 to 0.5 eV, and at 7 of 183 stable charges.", "definitions": "The two parts are nearest neighbours of their kinds of site, and an interstitial lies beside its partner or on an atom beside it. A binding energy is the separate parts' energy less the pair's, so it's positive where they attract. At a fixed charge the parts share it in the cheapest way that their counted states allow, which may leave a hole (h⁺) or an electron (e⁻) to the crystal. At a given Fermi level each has its own stable charge, and electrons come and go at that level. A neutral defect is the lowest of its neutral state and its charged ones with their carriers given to the crystal, at the band's edge or self-trapped. Each charge has the lowest sites, shape and spin that were found for it, so a level may join states on unlike sites. Levels are thermodynamic. Stable charges, structures and unlabelled values are HSE06's. A level at or just beyond an edge is of a localised state, and may lie inside the real gap, above all where HSE06's is too narrow. Another functional's values are for the same charges, from its own valence band, and may lie outside its own gap. They're left out where no such state was obtained in it, or its lowest isn't counted. A state isn't counted if a carrier has over 30% of its weight spread on the far half of the atoms, so shallow, hydrogen-like levels are missing, and such a donor or acceptor shows as charged across the gap. Nor is one in which the host breaks down at an extreme charge, by joining its anions with more holes than the parts bring or by further atoms leaving their sites, though most that have a milder charge's shape do count, as do most pairs with v_O at +2. Such states weren't searched in full. Where a note says that a state is so much lower as another defect, with its parts further apart or in a distorted cell, that is before any charge correction. A state's energy is its cell's less the perfect cell's, with its electrons exchanged at the valence band's top and no reservoir for its atoms. Its nearest atoms are in Å from its middle. An atom's moment is the spin in its share of the cell, which can be a neighbour's dangling bond's. A small v is a vacancy.", "notes_with_values_in_HSE06_unless_they_name_another_method": ["Some of these results are doubtful; see the notes after them."], "band_gap_eV": {"HSE06": 5.46, "PBE0": 6.2, "r2SCAN": 4.4}, "binding_energies": {"at_fixed_charge": [{"reaction": "N_O(+3) + v_Al(+2) → N_O–v_Al(+5)", "doubt": "Undecided, since in HSE06 it would move by -0.7 eV with the rearranged states that aren't counted.", "binding_eV": {"HSE06": 7.17, "PBE0": 7.2}}, {"reaction": "N_O(+3) + v_Al(+1) → N_O–v_Al(+4)", "doubt": "Undecided, since in HSE06 it would move by -0.6 eV with the rearranged states that aren't counted.", "binding_eV": {"HSE06": 7.17, "PBE0": 7.21}}, {"reaction": "N_O(+3) + v_Al(-1) → N_O–v_Al(+2)", "binding_eV": {"HSE06": 5.86, "PBE0": 5.89, "r2SCAN": 6.01, "r2SCAN_in_the_large_cell": 5.9}}, {"reaction": "N_O(+3) + v_Al(-2) → N_O–v_Al(+1)", "binding_eV": {"HSE06": 5.37, "PBE0": 5.41, "r2SCAN": 5.27, "r2SCAN_in_the_large_cell": 5.16}}, {"reaction": "N_O(0) + v_Al(-3) → N_O–v_Al(-3)", "binding_eV": {"HSE06": -0.1, "PBE0": -0.1, "r2SCAN": -0.08, "r2SCAN_in_the_large_cell": -0.12}}, {"reaction": "N_O(-1) + v_Al(-3) → N_O–v_Al(-4)", "binding_eV": {"HSE06": -0.99, "PBE0": -1.0, "r2SCAN": -0.94, "r2SCAN_in_the_large_cell": -0.97}}], "by_fermi_level_in_HSE06": [{"fermi_level": "the valence band's top", "reaction": "N_O(+4) + v_Al(+2) + e⁻ → N_O–v_Al(+5)", "doubt": "Undecided, since in HSE06 it would move by -0.7 eV with the rearranged states that aren't counted.", "binding_eV": {"HSE06": 6.68}}, {"fermi_level": "mid-gap", "reaction": "N_O(-1) + v_Al(-3) → N_O–v_Al(-3) + e⁻", "binding_eV": {"HSE06": -0.88}}, {"fermi_level": "the conduction band's bottom", "reaction": "N_O(-1) + v_Al(-3) → N_O–v_Al(-4)", "binding_eV": {"HSE06": -0.99}}], "between_neutral_defects_in_HSE06": {"binding_eV": {"HSE06": 4.11}, "with_their_carriers_in_the_crystal": []}, "further_apart_in_r2SCAN": {"charge": -4, "about": "Some pairings beyond nearest neighbours, on the nearest pair's kinds of site, each relaxed once at its spin, with no search. A negative energy means that it's bound more strongly.", "pairings": [{"sites_apart_Å": 4.14, "energy_above_the_nearest_pair_eV": {"r2SCAN": -0.63}}, {"sites_apart_Å": 4.14, "energy_above_the_nearest_pair_eV": {"r2SCAN": -0.62}}, {"sites_apart_Å": 4.34, "energy_above_the_nearest_pair_eV": {"r2SCAN": -0.65}}, {"sites_apart_Å": 4.35, "energy_above_the_nearest_pair_eV": {"r2SCAN": -0.64}}]}}, "stable_charges_in_HSE06": [5, 4, 2, 1, -3, -4], "charge_transition_levels": [{"transition": "(+5/+4)", "above_valence_band_eV": {"HSE06": 0.59, "PBE0": 0.96, "r2SCAN": -0.09, "r2SCAN_in_the_large_cell": -0.12}, "below_conduction_band_in_HSE06_eV": 4.87}, {"transition": "(+4/+2)", "above_valence_band_eV": {"HSE06": 1.59, "PBE0": 1.98, "r2SCAN": 0.65, "r2SCAN_in_the_large_cell": 0.69}, "below_conduction_band_in_HSE06_eV": 3.87}, {"transition": "(+2/+1)", "above_valence_band_eV": {"HSE06": 1.76, "PBE0": 2.13, "r2SCAN": 0.97, "r2SCAN_in_the_large_cell": 0.95}, "below_conduction_band_in_HSE06_eV": 3.71}, {"transition": "(+1/-3)", "above_valence_band_eV": {"HSE06": 2.58, "PBE0": 2.97, "r2SCAN": 1.74, "r2SCAN_in_the_large_cell": 1.74}, "below_conduction_band_in_HSE06_eV": 2.88}, {"transition": "(-3/-4)", "above_valence_band_eV": {"HSE06": 2.84, "PBE0": 3.24, "r2SCAN": 2.12, "r2SCAN_in_the_large_cell": 2.11}, "below_conduction_band_in_HSE06_eV": 2.62}], "levels_of_metastable_charges_between": [{"transition": "(+4/+3)", "above_valence_band_eV": {"HSE06": 1.99}, "below_conduction_band_in_HSE06_eV": 3.48}, {"transition": "(+3/+2)", "above_valence_band_eV": {"HSE06": 1.2}, "below_conduction_band_in_HSE06_eV": 4.26}, {"transition": "(+1/0)", "above_valence_band_eV": {"HSE06": 2.82, "r2SCAN": 1.91}, "below_conduction_band_in_HSE06_eV": 2.65}, {"transition": "(0/-1)", "above_valence_band_eV": {"HSE06": 2.44, "r2SCAN": 1.66}, "below_conduction_band_in_HSE06_eV": 3.03}, {"transition": "(-1/-2)", "above_valence_band_eV": {"HSE06": 2.87, "r2SCAN": 2.14}, "below_conduction_band_in_HSE06_eV": 2.59}, {"transition": "(-2/-3)", "above_valence_band_eV": {"HSE06": 2.21, "r2SCAN": 1.23}, "below_conduction_band_in_HSE06_eV": 3.26}], "parts_alone": {"N_O": {"stable_charges_in_HSE06": [4, 3, 0, -1], "charge_transition_levels": [{"transition": "(+4/+3)", "above_valence_band_eV": {"HSE06": 0.5, "PBE0": 0.88, "r2SCAN": 0.05}, "below_conduction_band_in_HSE06_eV": 4.97}, {"transition": "(+3/0)", "above_valence_band_eV": {"HSE06": 1.33, "PBE0": 1.71, "r2SCAN": 0.42, "r2SCAN_in_the_large_cell": 0.46}, "below_conduction_band_in_HSE06_eV": 4.13}, {"transition": "(0/-1)", "above_valence_band_eV": {"HSE06": 1.95, "PBE0": 2.34, "r2SCAN": 1.26, "r2SCAN_in_the_large_cell": 1.26}, "below_conduction_band_in_HSE06_eV": 3.52}], "levels_of_metastable_charges_between": [{"transition": "(+3/+2)", "above_valence_band_eV": {"HSE06": 1.35, "PBE0": 1.72, "r2SCAN": 0.37, "r2SCAN_in_the_large_cell": 0.42}, "below_conduction_band_in_HSE06_eV": 4.12}, {"transition": "(+2/+1)", "above_valence_band_eV": {"HSE06": 1.39, "PBE0": 1.76, "r2SCAN": 0.25, "r2SCAN_in_the_large_cell": 0.31}, "below_conduction_band_in_HSE06_eV": 4.08}, {"transition": "(+1/0)", "above_valence_band_eV": {"HSE06": 1.26, "PBE0": 1.64, "r2SCAN": 0.63, "r2SCAN_in_the_large_cell": 0.63}, "below_conduction_band_in_HSE06_eV": 4.21}]}, "v_Al": {"stable_charges_in_HSE06": [2, 1, 0, -3], "charge_transition_levels": [{"transition": "(+2/+1)", "above_valence_band_eV": {"HSE06": 0.59, "PBE0": 0.97}, "below_conduction_band_in_HSE06_eV": 4.87}, {"transition": "(+1/0)", "above_valence_band_eV": {"HSE06": 0.71, "PBE0": 1.09}, "below_conduction_band_in_HSE06_eV": 4.75}, {"transition": "(0/-3)", "above_valence_band_eV": {"HSE06": 1.1, "PBE0": 1.48, "r2SCAN": 0.31, "r2SCAN_in_the_large_cell": 0.3}, "below_conduction_band_in_HSE06_eV": 4.36}], "levels_of_metastable_charges_between": [{"transition": "(0/-1)", "above_valence_band_eV": {"HSE06": 1.16, "PBE0": 1.55, "r2SCAN": 0.36, "r2SCAN_in_the_large_cell": 0.37}, "below_conduction_band_in_HSE06_eV": 4.3}, {"transition": "(-1/-2)", "above_valence_band_eV": {"HSE06": 1.27, "PBE0": 1.65, "r2SCAN": 0.23, "r2SCAN_in_the_large_cell": 0.21}, "below_conduction_band_in_HSE06_eV": 4.2}, {"transition": "(-2/-3)", "above_valence_band_eV": {"HSE06": 0.87, "PBE0": 1.25, "r2SCAN": 0.35, "r2SCAN_in_the_large_cell": 0.32}, "below_conduction_band_in_HSE06_eV": 4.59}]}}, "states": [{"method": "HSE06", "charge": 5, "stable_for_fermi_levels_eV": [0.0, 0.59], "net_spin_μB": 1, "structure": "One N lies 0.45 Å from a 6-fold site of Al, with 4 O at 1.35 to 1.38 Å and 4 La at 3.15 to 3.24 Å. A 6-fold site of O is empty, 2.03 Å from the N. Of the host's other atoms, these have drawn apart: Al–O from 1.90 to 2.84 Å, Al–O from 1.90 to 2.58 Å and Al–O from 1.90 to 2.86 Å. Its largest moments, in μB, are 0.66 on O and 0.29 on O.", "energy_eV": {"HSE06": 724.683}, "of_which_Kumagai_Oba_correction_eV": 1.084, "nearest_atoms": ["N 0.64 -0.66 0.44", "O 1.10 0.41 -0.24", "O -0.51 -0.43 1.12", "O 1.59 -1.14 1.28", "O 0.34 -1.62 -0.50", "Al -2.20 1.34 -1.64", "O -0.72 2.08 -2.50", "O -1.83 -0.29 -2.48", "O -2.14 2.78 -0.46", "O -3.25 0.43 -0.41", "La 0.64 2.99 -0.46", "O 1.06 1.34 2.19", "La 0.64 -0.27 -2.77", "La -2.18 1.39 1.82", "La -2.19 -1.88 -0.48", "La 0.62 -3.51 1.77", "La 3.41 -1.91 -0.50", "O -0.73 3.42 1.66", "Al 0.64 -3.48 -1.61", "O 2.00 2.25 3.99"], "next_state_found": {"method": "HSE06", "higher_by_eV": {"HSE06": 0.04}, "net_spin_μB": 1, "structure": "One O lies between the sites, with 1 N at 1.35 Å, 4 O at 2.18 to 2.56 Å and 3 La at 2.56 to 3.19 Å. One N lies 0.45 Å from a 6-fold site of Al, with 4 O at 1.35 to 1.38 Å and 4 La at 3.15 to 3.24 Å. A 6-fold site of O is empty, 1.06 Å from the O and 2.00 Å from the N. A 6-fold site of O is empty, 1.66 Å from the O and 2.02 Å from the N. The two empty sites are 2.68 Å apart. Those two atoms are 1.35 Å apart. Of the host's other atoms, these have drawn apart: Al–O from 1.90 to 2.77 Å and Al–O from 1.90 to 2.60 Å. Its largest moments, in μB, are 0.66 on O and 0.29 on O."}}, {"method": "HSE06", "charge": 4, "stable_for_fermi_levels_eV": [0.59, 1.59], "net_spin_μB": 0, "structure": "One O lies between the sites, with 1 N at 1.35 Å, 4 O at 2.16 to 2.58 Å and 3 La at 2.56 to 3.20 Å. One N lies 0.53 Å from a 6-fold site of Al, with 4 O at 1.35 to 1.38 Å and 4 La at 3.16 to 3.19 Å. A 6-fold site of O is empty, 1.06 Å from the O and 2.00 Å from the N. A 6-fold site of O is empty, 1.65 Å from the O and 2.01 Å from the N. The two empty sites are 2.68 Å apart. Those two atoms are 1.35 Å apart. Of the host's other atoms, these have drawn apart: Al–O from 1.90 to 2.79 Å and Al–O from 1.90 to 2.63 Å.", "energy_eV": {"HSE06": 725.271}, "of_which_Kumagai_Oba_correction_eV": 0.676, "nearest_atoms": ["O -0.22 0.20 -0.14", "N 0.97 -0.44 -0.16", "O 1.47 -0.79 1.05", "O 1.89 0.25 -0.87", "O 0.70 -1.63 -0.81", "Al -1.83 1.56 -2.12", "Al -1.83 -1.67 2.42", "O -0.34 2.33 -2.92", "La 0.96 3.09 -0.83", "O -2.98 -0.87 1.20", "O -1.79 2.95 -0.85", "O -1.78 -0.03 3.33", "La -1.74 1.65 1.33", "O -1.49 -3.00 1.15", "O -0.30 -2.16 3.32", "O 1.23 1.79 1.28", "O -1.49 -0.02 -3.07", "La -1.85 -1.65 -1.01", "O -2.95 0.61 -1.00", "La 0.96 0.08 3.48", "La 0.98 -0.05 -3.30", "La 0.97 -3.29 1.27", "La 3.75 -1.66 -1.01", "Al 0.99 -3.24 -2.13"]}, {"method": "HSE06", "charge": 3, "stable_for_fermi_levels_eV": null, "net_spin_μB": 1, "structure": "One N lies between the sites, with 3 O at 1.30 to 1.31 Å and 3 La at 2.59 to 3.28 Å. A 6-fold site of Al is empty, 1.07 Å from the N. A 6-fold site of O is empty, 2.44 Å from the N. The two empty sites are 1.90 Å apart. Of the host's other atoms, these have drawn apart: Al–O from 1.90 to 2.54 Å. Its largest moments, in μB, are 0.45 on N, 0.17 on O, 0.16 on O and 0.14 on O.", "energy_eV": {"HSE06": 727.258}, "of_which_Kumagai_Oba_correction_eV": 0.344}, {"method": "HSE06", "charge": 2, "stable_for_fermi_levels_eV": [1.59, 1.76], "net_spin_μB": 0, "structure": "One N lies 0.93 Å from a 6-fold site of Al, with 2 O at 1.24 to 1.25 Å and 3 La at 2.76 to 3.13 Å. A 6-fold site of O is empty, 1.33 Å from the N. Of the host's other atoms, these have drawn apart: Al–O from 1.90 to 2.51 Å.", "energy_eV": {"HSE06": 728.461}, "of_which_Kumagai_Oba_correction_eV": 0.111, "nearest_atoms": ["N 0.56 -0.07 -0.35", "O 1.65 -0.18 0.26", "O 0.56 -0.69 -1.43", "Al -1.91 -0.95 1.53", "O -1.84 0.71 2.38", "La -1.77 2.29 0.28", "O -3.08 -0.17 0.29", "O -0.34 -1.42 2.40", "O -0.57 1.66 -1.85", "O -1.59 -2.30 0.29", "O 0.99 2.35 0.47", "La 0.87 -2.71 0.44", "O 2.40 1.30 -1.91", "La 0.85 0.81 2.64", "La -2.00 -0.83 -1.94", "La 3.60 -0.82 -1.89"], "next_state_found": {"method": "HSE06", "higher_by_eV": {"HSE06": 0.04}, "net_spin_μB": 0, "structure": "One N lies 0.92 Å from a 6-fold site of Al, with 2 O at 1.24 to 1.25 Å and 3 La at 2.77 to 3.15 Å. A 6-fold site of O is empty, 1.25 Å from the N. Of the host's other atoms, these have drawn apart: Al–O from 1.90 to 2.53 Å."}}, {"method": "HSE06", "charge": 1, "stable_for_fermi_levels_eV": [1.76, 2.58], "net_spin_μB": 1, "structure": "One N lies between the sites, with 2 O at 1.32 to 1.35 Å and 3 La at 2.57 to 3.25 Å. A 6-fold site of Al is empty, 1.10 Å from the N. A 6-fold site of O is empty, 1.46 Å from the N. The two empty sites are 1.90 Å apart. Of the host's other atoms, these have drawn apart: Al–O from 1.90 to 2.51 Å. Its largest moments, in μB, are 0.61 on N, 0.18 on O and 0.12 on O.", "energy_eV": {"HSE06": 730.217}, "of_which_Kumagai_Oba_correction_eV": -0.016, "nearest_atoms": ["N -0.23 0.08 -0.53", "O 0.34 -0.91 -1.19", "O -0.38 1.16 -1.34", "O 2.10 -0.77 0.93", "O 0.94 1.91 0.95", "O 2.38 0.97 -1.43", "Al -1.98 -1.37 1.98", "O -1.90 0.31 2.80", "O -0.36 -1.80 2.84", "La -2.10 -1.40 -1.48", "O -1.64 -2.73 0.77", "La -1.88 1.91 0.83", "O -3.23 -0.67 0.79", "La 0.88 0.34 2.92", "La 0.89 -2.83 0.83", "La 3.32 1.73 0.73", "O -3.09 0.92 -1.34", "Al -1.95 1.82 -2.51", "La 3.45 -1.17 -1.32", "La 0.88 3.34 -1.31", "La 0.86 0.33 -3.58", "O -1.70 0.24 -3.51"], "next_state_found": {"method": "HSE06", "higher_by_eV": {"HSE06": 0.03}, "net_spin_μB": 1, "structure": "One N lies between the sites, with 2 O at 1.32 to 1.35 Å and 3 La at 2.56 to 3.26 Å. A 6-fold site of Al is empty, 1.10 Å from the N. A 6-fold site of O is empty, 1.57 Å from the N. The two empty sites are 1.90 Å apart. Of the host's other atoms, these have drawn apart: Al–O from 1.90 to 2.49 Å. Its largest moments, in μB, are 0.61 on N, 0.17 on O and 0.12 on O."}}, {"method": "HSE06", "charge": 0, "stable_for_fermi_levels_eV": null, "net_spin_μB": 2, "structure": "One N lies 0.60 Å from a 6-fold site of O, with 1 O at 1.24 Å and 4 La at 2.68 to 2.97 Å. A 6-fold site of Al is empty, 1.47 Å from the N. Of the host's other atoms, these have drawn apart: Al–O from 1.90 to 2.79 Å. Its largest moments, in μB, are 1.23 on N and 0.52 on O.", "energy_eV": {"HSE06": 733.033}, "of_which_Kumagai_Oba_correction_eV": 0}, {"method": "HSE06", "charge": -1, "stable_for_fermi_levels_eV": null, "net_spin_μB": 1, "structure": "One N lies 0.44 Å from a 6-fold site of O, with 1 O at 1.33 Å, 1 Al at 2.19 Å and 4 La at 2.54 to 2.87 Å. A 6-fold site of Al is empty, 1.71 Å from the N. Of the host's other atoms, these have drawn apart: Al–O from 1.90 to 2.76 Å. Its largest moments, in μB, are 0.63 on N and 0.24 on O.", "energy_eV": {"HSE06": 735.47}, "of_which_Kumagai_Oba_correction_eV": 0.143}, {"method": "HSE06", "charge": -2, "stable_for_fermi_levels_eV": null, "net_spin_μB": 0, "structure": "One O lies between the sites, with 1 N at 1.47 Å, 2 La at 2.26 to 2.32 Å, 3 O at 2.62 to 2.88 Å and 1 Al at 2.81 Å. One N lies on a 6-fold site of O, with 1 O at 1.47 Å, 1 Al at 1.99 Å and 4 La at 2.50 to 2.67 Å. A 6-fold site of O is empty, 1.00 Å from the O and 2.46 Å from the N. A 6-fold site of Al is empty, 1.56 Å from the O and 1.82 Å from the N. The two empty sites are 1.90 Å apart. Those two atoms are 1.47 Å apart.", "energy_eV": {"HSE06": 738.341}, "of_which_Kumagai_Oba_correction_eV": 0.412}, {"method": "HSE06", "charge": -3, "stable_for_fermi_levels_eV": [2.58, 2.84], "net_spin_μB": 1, "structure": "One N lies on a 6-fold site of O, with 1 Al at 1.92 Å and 4 La at 2.36 to 2.87 Å. A 6-fold site of Al is empty, 1.99 Å from the N. Its largest moments, in μB, are 0.81 on N.", "energy_eV": {"HSE06": 740.548}, "of_which_Kumagai_Oba_correction_eV": 0.817, "nearest_atoms": ["N -0.76 -0.28 0.58", "Al -1.96 -1.35 1.63", "O 0.54 -1.41 -1.71", "O 2.11 -0.73 0.59", "O 2.31 0.94 -1.76", "O -0.59 1.30 -1.78", "O 0.99 2.01 0.56", "La -1.81 1.83 0.43", "La 0.75 0.29 2.49", "O -2.11 0.25 2.70", "La -1.83 -1.19 -1.60", "O -3.42 -0.71 0.54", "O -0.50 -1.94 2.73", "O -1.73 -2.86 0.52", "La 0.78 -2.70 0.46", "La 0.75 0.28 -3.62", "La 3.31 -1.20 -1.59", "La 0.76 3.23 -1.60", "La 3.32 1.76 0.45", "O -0.50 2.46 2.70", "O -3.20 0.89 -1.68"]}, {"method": "HSE06", "charge": -4, "stable_for_fermi_levels_eV": [2.84, 5.46], "net_spin_μB": 0, "structure": "One N lies on a 6-fold site of O, with 1 Al at 1.85 Å and 4 La at 2.34 to 2.64 Å. A 6-fold site of Al is empty, 2.02 Å from the N.", "energy_eV": {"HSE06": 743.389}, "of_which_Kumagai_Oba_correction_eV": 1.318, "nearest_atoms": ["N -0.76 -0.34 0.57", "Al -1.97 -1.23 1.65", "O 2.17 -0.64 0.57", "O 0.62 -1.32 -1.78", "O 2.32 1.03 -1.75", "O 0.97 2.06 0.57", "O -0.58 1.36 -1.79", "La -1.76 1.76 0.45", "La 0.72 0.32 2.40", "La -1.75 -1.10 -1.53", "La 0.72 -2.53 0.44", "O -0.53 -1.88 2.77", "O -1.80 -2.83 0.56", "O -2.19 0.31 2.81", "O -3.49 -0.63 0.57", "La 0.76 0.34 -3.63", "La 3.31 -1.13 -1.60", "La 3.31 1.82 0.45", "La 0.75 3.30 -1.60"]}], "search": {"charges_tried": [-6, -5, -4, -3, -2, -1, 0, 1, 2, 3, 4, 5, 6], "r2SCAN_relaxations_in_the_small_cell": 647, "r2SCAN_relaxations_in_the_main_cell": 92, "HSE06_relaxations": 50}, "host_crystal": {"lattice": "relaxed in r²SCAN", "primitive_cell_Å": ["-2.6840 1.5496 4.3700", "-2.6840 -1.5496 -4.3700", "0.0000 -3.0992 4.3700"], "atoms_Å": ["La -2.6840 -1.5496 -1.0925", "La -2.6840 -1.5496 5.4625", "Al 0.0000 0.0000 0.0000", "Al -2.6840 -1.5496 2.1850", "O -2.8458 0.0000 3.2775", "O -2.5221 -3.0992 1.0925", "O -3.9450 -2.4646 3.2775", "O -1.4229 -0.6346 1.0925", "O -1.2610 -2.1842 3.2775", "O -4.1069 -0.9150 1.0925"], "static_permittivity_in_r2SCAN_xx_yy_zz": [25.7, 25.7, 28.8], "supercells": {"small": {"atoms": 80, "nearest_image_Å": 10.7}, "main": {"atoms": 160, "nearest_image_Å": 13.1, "matrix": [[-1, 1, -1], [-1, 1, 3], [3, 1, -1]], "k_point": [0.23, -0.23, -0.25]}, "large": {"atoms": 330, "nearest_image_Å": 16.1}}}, "notes_on_the_results": {"notes_with_values_in_HSE06_unless_they_name_another_method": ["N_O–v_Al(+5) fits a point charge poorly, so its correction may be off by 0.2 eV, by a rough estimate.", "N_O–v_Al(+4) has more of the host's atoms off their sites than at -4, so its further carriers may be held by the rearranged host as much as by the defect.", "N_O(+4) was, in HSE06, 0.27 eV lower in a cell that had distorted as a whole, which isn't counted.", "v_Al(+2) has another spin within 0.1 eV, so its spin is undecided.", "v_Al(+2) has more bonds between the host's anions than at -3, so its further holes may be held by the rearranged host as much as by the defect.", "v_Al(+1) has more bonds between the host's anions than at -3, so its further holes may be held by the rearranged host as much as by the defect.", "v_Al(-1) has more of the host's atoms off their sites than at -3, so its further carriers may be held by the rearranged host as much as by the defect.", "v_Al(+1) has a state in which atoms of the host have joined or left their sites to take the further holes, which isn't counted. It would lie under the less positive charges for a Fermi level below 1.16 eV. The state that is given lies 0.64 eV above it.", "v_Al(+2) has a state in which atoms of the host have joined or left their sites to take the further holes, which isn't counted. It would lie under the less positive charges for a Fermi level below 0.99 eV. The state that is given lies 0.68 eV above it.", "The search of v_Al(+2) was cut short, or few of its relaxations ended as this defect, so a lower state may be missing."]}, "run_times": ["search of many r²SCAN relaxations, four at a time, in the small cell, 17 runs (79 to 80 atoms): 803 to 2,008 s each on 16 vCPUs (AMD EPYC).", "r²SCAN relaxation, in the main cell, 97 runs: 46 to 395 s each on 8 vCPUs (AMD EPYC, Intel Xeon).", "HSE06 band edges, in the primitive cell (10 atoms): 12 s on 32 vCPUs (AMD EPYC).", "r²SCAN band edges, in the primitive cell, 2 runs (10 atoms): 6 to 11 s each on 32 vCPUs (AMD EPYC).", "HSE06 relaxation, in the main cell, 51 runs: 6 to 24 s each on one H100.", "r²SCAN relaxation, in the large cell, 7 runs: 5 to 14 s each on one H100.", "PBE0 relaxation, in the main cell, 7 runs: 6 to 11 s each on one H100.", "PBE0 band edges, in the primitive cell (10 atoms): 12 s on 32 vCPUs (AMD EPYC).", "HSE06 band edges, in the primitive cell (10 atoms): 35 s on 16 vCPUs (Intel Xeon).", "PBE0 band edges, in the primitive cell (10 atoms): 26 s on 16 vCPUs (Intel Xeon)."]}